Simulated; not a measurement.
{"material": "amorphous Hf₀.₉Si₀.₁O₁.₄₅N₀.₃₆ on monolayer WS₂", "family": "amorphous insulators on monolayer channels", "design": {"channel": "WS2", "host": "Hf", "guest": "Si", "share": 0.1, "nitrogen": 0.2}, "what": "one cell of amorphous Hf₀.₉Si₀.₁O₁.₄₅N₀.₃₆", "formula": "Hf34N14O55Si4", "method": "Quenched from the melt with the learned potential PET-MAD, which also gave the vibrations, and relaxed with its cell in r²SCAN (our DFT code). The gap with vibrations is from one snapshot, so its difference from the gap at rest is noisy. A gap is at Γ. It passes over one filled level for every 20 anions, and up to as many empty ones that are spread over fewer than ten atoms. The optical permittivity is from r²SCAN in VASP.", "check_against_measurements": {"summary": "This method failed its check, against 20 barriers for holes by photoemission on MoS₂ and WS₂ of one or more layers. A change of insulator was 1.31 eV off (root mean square), where 0.5 was allowed and predicting no change gives 1.28. The values were 1.0 eV off, and the worst, one each of TiO₂ and ZnO, 2.5 eV. Three changes of channel on silica were 0.95 eV off, against 0.57. Six conduction edges by internal photoemission were from 0.4 eV too low to 1.4 eV too high. These figures are from before hydrogen was tethered to the anions in the melt. The channel's gap, which the barrier for electrons subtracts, is unchecked, as are the density, the permittivity and the bonds.", "properties": {}}, "caveats": ["By our own rule, a cell is partly crystallised if its cations' strongest Bragg peak is over half a perfect crystal's. Glassy ones have 0.15 to 0.4 of it, and some lie between.", "The hybrid's gaps of these glasses can miss those of real films by about 2 eV either way. Silica's is 9.9 eV against a measured 8.9 (Afanas'ev and Stesmans, 2000)."], "quench_ps": 14.1, "partly_crystallised": false, "density_g_cm3": 8.527, "optical_permittivity_zz": 4.42, "gap_ev": {"r2scan": 3.931, "hse06": 4.846, "dielectric_dependent_pbe0": 5.399, "dielectric_dependent_pbe0_with_vibrations": 5.08}, "cations": {"Hf": {"anions_around": 6.294, "median_bond_angstrom": 2.13}, "Si": {"anions_around": 4.0, "median_bond_angstrom": 1.676}}, "largest_force_left_ev_angstrom": 0.04, "structure_from_learned_potential": {"lattice_angstrom": [[11.276, 0.0, 0.0], [0.0, 11.276, 0.0], [0.0, 0.0, 11.276]], "sites_fractional": [["Hf", 0.9234, 0.0428, 0.5015], ["Hf", 0.2405, 0.591, 0.4694], ["Hf", 0.7341, 0.57, 0.2559], ["O", 0.6789, 0.9493, 0.9511], ["Hf", 0.5133, 0.6659, 0.8294], ["O", 0.2215, 0.4166, 0.8222], ["Hf", 0.9827, 0.493, 0.6577], ["Si", 0.1099, 0.1086, 0.269], ["O", 0.9496, 0.598, 0.2798], ["N", 0.1161, 0.7405, 0.434], ["O", 0.0235, 0.0736, 0.1617], ["Hf", 0.745, 0.2598, 0.2498], ["O", 0.2147, 0.0051, 0.2644], ["O", 0.4036, 0.1839, 0.392], ["O", 0.5063, 0.3059, 0.1679], ["O", 0.9982, 0.3328, 0.7432], ["O", 0.6721, 0.8243, 0.5698], ["N", 0.8812, 0.6139, 0.555], ["Hf", 0.8028, 0.4517, 0.9576], ["Hf", 0.2096, 0.6027, 0.7784], ["Hf", 0.2222, 0.789, 0.0027], ["Hf", 0.7178, 0.7847, 0.0248], ["O", 0.3497, 0.2137, 0.7696], ["O", 0.7924, 0.6416, 0.1083], ["Si", 0.6415, 0.7073, 0.4848], ["N", 0.0895, 0.7913, 0.1488], ["O", 0.8142, 0.8997, 0.147], ["Hf", 0.1653, 0.2699, 0.7235], ["Hf", 0.3077, 0.0144, 0.7921], ["O", 0.334, 0.6969, 0.8702], ["O", 0.0431, 0.6572, 0.7393], ["Si", 0.778, 0.5039, 0.526], ["N", 0.5568, 0.5746, 0.2215], ["N", 0.5267, 0.2591, 0.9343], ["O", 0.5733, 0.0292, 0.618], ["O", 0.3165, 0.9336, 0.9521], ["Hf", 0.2073, 0.8121, 0.287], ["O", 0.8131, 0.288, 0.8922], ["Hf", 0.4735, 0.7232, 0.2639], ["Hf", 0.3942, 0.3815, 0.8647], ["O", 0.507, 0.801, 0.7142], ["O", 0.3722, 0.4512, 0.4785], ["O", 0.534, 0.7567, 0.9844], ["N", 0.4624, 0.0742, 0.1246], ["Hf", 0.5425, 0.46, 0.0873], ["Hf", 0.3985, 0.0413, 0.2944], ["O", 0.9853, 0.3885, 0.5082], ["O", 0.2734, 0.6966, 0.6194], ["N", 0.6419, 0.5641, 0.5399], ["O", 0.305, 0.6606, 0.3108], ["Hf", 0.7161, 0.9138, 0.3011], ["O", 0.859, 0.5363, 0.8097], ["O", 0.783, 0.154, 0.5463], ["O", 0.9159, 0.2889, 0.2619], ["O", 0.6344, 0.5274, 0.943], ["O", 0.8551, 0.8909, 0.7388], ["O", 0.1596, 0.5027, 0.6199], ["N", 0.4924, 0.0085, 0.8381], ["O", 0.5546, 0.2696, 0.6112], ["O", 0.3908, 0.4825, 0.0035], ["Hf", 0.2717, 0.3058, 0.4116], ["O", 0.6806, 0.1699, 0.0995], ["O", 0.7265, 0.4112, 0.1369], ["Hf", 0.8755, 0.717, 0.7938], ["Hf", 0.9885, 0.4224, 0.3437], ["Hf", 0.837, 0.2398, 0.702], ["N", 0.7167, 0.1142, 0.7773], ["O", 0.1799, 0.2343, 0.2747], ["O", 0.2056, 0.2483, 0.5567], ["O", 0.9623, 0.1169, 0.6719], ["O", 0.1306, 0.6403, 0.9566], ["O", 0.6335, 0.2906, 0.3788], ["Hf", 0.4796, 0.8888, 0.5344], ["Hf", 0.1996, 0.8552, 0.5715], ["Hf", 0.6592, 0.9166, 0.7475], ["Si", 0.531, 0.199, 0.0757], ["O", 0.1672, 0.457, 0.3665], ["N", 0.4999, 0.7313, 0.4417], ["O", 0.0376, 0.9295, 0.5881], ["O", 0.1505, 0.1107, 0.8032], ["N", 0.4573, 0.5004, 0.7437], ["N", 0.7351, 0.7214, 0.3621], ["O", 0.337, 0.9712, 0.6207], ["O", 0.041, 0.1015, 0.3953], ["O", 0.3213, 0.8922, 0.4189], ["Hf", 0.6178, 0.1431, 0.4707], ["Hf", 0.7674, 0.1167, 0.9463], ["Hf", 0.9296, 0.7218, 0.4176], ["Hf", 0.9791, 0.9294, 0.0712], ["N", 0.9015, 0.7661, 0.9618], ["O", 0.9225, 0.0417, 0.9312], ["O", 0.7894, 0.3987, 0.6253], ["O", 0.7533, 0.0911, 0.3315], ["N", 0.5505, 0.9834, 0.383], ["O", 0.1811, 0.8824, 0.7494], ["Hf", 0.9859, 0.6449, 0.0753], ["Hf", 0.5137, 0.4414, 0.5849], ["O", 0.6956, 0.7413, 0.8294], ["O", 0.3472, 0.8196, 0.1526], ["Hf", 0.5392, 0.1648, 0.7684], ["O", 0.0969, 0.9044, 0.9414], ["Hf", 0.4847, 0.9335, 0.0087], ["Hf", 0.0221, 0.9756, 0.778], ["O", 0.7981, 0.4574, 0.3867], ["O", 0.9535, 0.4774, 0.0417], ["O", 0.8762, 0.8965, 0.4074], ["O", 0.5979, 0.8413, 0.1769]]}, "structure_after_r2scan": {"lattice_angstrom": [[11.578, 0.162, 0.272], [0.162, 11.098, 0.028], [0.272, 0.028, 11.007]], "sites_fractional": [["Hf", 0.9121, 0.9891, 0.5536], ["Hf", 0.2352, 0.5932, 0.4574], ["Hf", 0.7539, 0.5615, 0.2324], ["O", 0.6772, 0.9564, 0.949], ["Hf", 0.5209, 0.6587, 0.8268], ["O", 0.2228, 0.4323, 0.8376], ["Hf", 0.9887, 0.4934, 0.6468], ["Si", 0.096, 0.0834, 0.3262], ["O", 0.9519, 0.5793, 0.2511], ["N", 0.1145, 0.7433, 0.4335], ["O", 0.9961, 0.047, 0.2378], ["Hf", 0.7299, 0.2624, 0.2503], ["O", 0.2113, 0.0142, 0.2628], ["O", 0.3554, 0.2068, 0.3698], ["O", 0.5301, 0.3111, 0.1849], ["O", 0.9989, 0.336, 0.7446], ["O", 0.6625, 0.8379, 0.5143], ["N", 0.8882, 0.6089, 0.5345], ["Hf", 0.8162, 0.4623, 0.9401], ["Hf", 0.2156, 0.6099, 0.7695], ["Hf", 0.2291, 0.8002, 0.9946], ["Hf", 0.7217, 0.7901, 0.014], ["O", 0.3492, 0.2227, 0.7896], ["O", 0.8049, 0.6337, 0.0694], ["Si", 0.6419, 0.7016, 0.457], ["N", 0.0825, 0.7827, 0.1581], ["O", 0.809, 0.8863, 0.1521], ["Hf", 0.1644, 0.2809, 0.7519], ["Hf", 0.3151, 0.0291, 0.7945], ["O", 0.3419, 0.7004, 0.861], ["O", 0.051, 0.6488, 0.7271], ["Si", 0.7813, 0.5038, 0.5175], ["N", 0.5798, 0.5766, 0.2051], ["N", 0.5241, 0.2767, 0.9465], ["O", 0.5697, 0.0281, 0.6217], ["O", 0.3221, 0.9448, 0.9531], ["Hf", 0.2068, 0.8162, 0.2845], ["O", 0.8178, 0.29, 0.8865], ["Hf", 0.4736, 0.7159, 0.2411], ["Hf", 0.3911, 0.3945, 0.8687], ["O", 0.5226, 0.7951, 0.7035], ["O", 0.3653, 0.4488, 0.4754], ["O", 0.5405, 0.7582, 0.982], ["N", 0.4544, 0.0836, 0.1281], ["Hf", 0.557, 0.4568, 0.0725], ["Hf", 0.3863, 0.0519, 0.3006], ["O", 0.9942, 0.3705, 0.5021], ["O", 0.2713, 0.7037, 0.6079], ["N", 0.645, 0.5647, 0.5301], ["O", 0.3076, 0.6614, 0.3012], ["Hf", 0.7007, 0.908, 0.3126], ["O", 0.8629, 0.5557, 0.7894], ["O", 0.7984, 0.1349, 0.5467], ["O", 0.8972, 0.28, 0.2434], ["O", 0.6413, 0.5275, 0.9211], ["O", 0.8139, 0.9003, 0.6871], ["O", 0.1677, 0.4873, 0.6121], ["N", 0.4932, 0.0176, 0.8431], ["O", 0.5452, 0.2674, 0.6136], ["O", 0.4077, 0.5055, 0.0035], ["Hf", 0.2364, 0.3152, 0.441], ["O", 0.6741, 0.1627, 0.0998], ["O", 0.7358, 0.4065, 0.1151], ["Hf", 0.8877, 0.7388, 0.7626], ["Hf", 0.9903, 0.3945, 0.3302], ["Hf", 0.8453, 0.2377, 0.6972], ["N", 0.7124, 0.1271, 0.7778], ["O", 0.1141, 0.229, 0.3347], ["O", 0.2073, 0.229, 0.5907], ["O", 0.9624, 0.1004, 0.7006], ["O", 0.1385, 0.6561, 0.9416], ["O", 0.6311, 0.3013, 0.4006], ["Hf", 0.4763, 0.8883, 0.5271], ["Hf", 0.1916, 0.8649, 0.577], ["Hf", 0.6464, 0.9208, 0.7515], ["Si", 0.5311, 0.2035, 0.0853], ["O", 0.159, 0.4644, 0.3571], ["N", 0.5045, 0.7321, 0.4165], ["O", 0.0205, 0.875, 0.6549], ["O", 0.1528, 0.1174, 0.8272], ["N", 0.4584, 0.4981, 0.7326], ["N", 0.748, 0.7101, 0.3401], ["O", 0.3342, 0.9703, 0.6226], ["O", 0.0765, 0.0202, 0.4625], ["O", 0.318, 0.8931, 0.416], ["Hf", 0.6294, 0.14, 0.4825], ["Hf", 0.7677, 0.1221, 0.9479], ["Hf", 0.9374, 0.7133, 0.3884], ["Hf", 0.9739, 0.9342, 0.1057], ["N", 0.9179, 0.7923, 0.9335], ["O", 0.9214, 0.0479, 0.9611], ["O", 0.7945, 0.3975, 0.6197], ["O", 0.7344, 0.0906, 0.3253], ["N", 0.535, 0.0062, 0.3893], ["O", 0.1926, 0.8863, 0.7721], ["Hf", 0.993, 0.6481, 0.0518], ["Hf", 0.5133, 0.4379, 0.5619], ["O", 0.7078, 0.7475, 0.8256], ["O", 0.3447, 0.8211, 0.1395], ["Hf", 0.5424, 0.1778, 0.7785], ["O", 0.109, 0.9352, 0.9826], ["Hf", 0.4816, 0.9365, 0.0156], ["Hf", 0.0375, 0.9785, 0.8209], ["O", 0.8047, 0.4494, 0.3764], ["O", 0.9699, 0.4795, 0.0081], ["O", 0.8761, 0.8869, 0.4098], ["O", 0.5907, 0.8522, 0.1766]]}, "run_times": ["r²SCAN and HSE06 on the channel in our DFT code, 2 runs (3 to 12 atoms): 22 to 28 s each on 16 vCPUs (AMD EPYC, Intel Xeon).", "melt, quench and vibrations of the glass with PET-MAD, 6 runs (107 atoms): 871 to 2,624 s each on 4 vCPUs (AMD EPYC, Intel Xeon).", "r²SCAN relaxation of the glass in our DFT code, 6 runs (107 atoms): 244 to 1,054 s each on 16 vCPUs (AMD EPYC, Intel Xeon).", "levels of the glass in our DFT code, once with HSE06 and twice with dielectric-dependent PBE0, 6 runs (107 atoms): 476 to 722 s each on 16 vCPUs (AMD EPYC, Intel Xeon).", "melt and quench of the film with PET-MAD, 16 runs (124 atoms): 1,512 to 2,599 s each on 4 vCPUs (AMD EPYC).", "relaxation of the sheet on the film with PET-MAD and D3, 16 runs (160 atoms): 335 to 912 s each on 4 vCPUs (AMD EPYC).", "r²SCAN+rVV10 relaxation of the stack in our DFT code, 16 runs (160 atoms): 87 to 217 s each on 16 vCPUs (AMD EPYC, Intel Xeon)."]}